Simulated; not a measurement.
{"step": "RuO(dmpd)* → RuO* + dmpd*", "abbreviations": {"dmpd": "2,4-dimethylpentadienyl, C7H11"}, "face": "Ru(0001)", "about": "Part of a network of reactions for the thermal atomic layer deposition of Ru on itself. The slab was cut from the crystal at rev-vdW-DF2's lattice (a = 2.711, c = 4.276 Å), and is 6.4 Å thick, with its lowest 50% of atoms held. In rev-vdW-DF2's tests of this slab with Cl, CO and an adatom, a finer k-mesh than the energies' moved an energy of adsorption by up to 0.01 eV (0.5%), a wider cell (where the site was the same) by 0.01 eV (0.6%), and more held layers by 0.07 eV (3.3%), where the percentages are of those energies' mean size.", "method": "Plane-wave PAW DFT in our DFT code. rev-vdW-DF2 made the structures and vibrations, from starts that learned potentials proposed, and r²SCAN+rVV10, optB88-vdW and RPBE are single points on those structures. optB88-vdW is close kin to rev-vdW-DF2, so their agreement shows little, and RPBE has no dispersion, so it binds large fragments too weakly. A star marks what is adsorbed. Each fragment is alone in its cell on a clean face, where a film that grows is crowded and rough. Energies are electronic, with no zero-point energy unless they say so. The slab is Ru64, with its lowest 32 atoms held, in a cell of 1.02 nm² by 25 Å, with a dipole correction. Its k-mesh is 2×2 shifted for structures and 3×3 shifted for energies, which are extrapolated from a Gaussian smearing of 0.2 eV. Each energy had a search for lower electronic states. rev-vdW-DF2's also tested for a magnet, and the other methods have spin only where it found one. Wavenumbers are with the slab held still, so by the reduced mass the stretch of a bond to one of its atoms is too low, by up to about half where that atom is much the lighter. Reactants and products are each at their lowest found, and apart, from runs that aren't among those timed here. Atoms count as bonded within 1.22 times the sum of their covalent radii plus 0.1 Å, and hollows of different stacking aren't told apart.", "search": "The learned potential PET-MAD began 32 scans, and refined the lowest, which it also tried at 24 other places. Another learned potential climbed from 32 copies of the lowest tops. A second search began from a low pose of RuO(dmpd)* that DFT had relaxed. DFT tried 4 of the lowest paths, and a lower one may exist. Moves between sites and conformers are taken to be faster than the step. One calculator jumped between all these structures, which is the likely cause of any warning on its trajectory's energy.", "known_errors": ["Against 15 barriers of small molecules on Ru, Rh, Ir and NiAl, derived from measurements (three are those of functionals that match molecular beams, one of them RPBE), the mean absolute error was 0.41 eV (46% of the mean size) in rev-vdW-DF2, 0.50 (55%) in r²SCAN+rVV10, 0.35 (39%) in optB88-vdW and 0.16 (18%) in RPBE. On average rev-vdW-DF2 put the 7 from the gas 0.56 eV (77%) too low, the 5 splittings on the surface 0.29 eV (31%) too low and the 3 recombinations 0.28 eV (22%) too high. In rev-vdW-DF2, 29 differences between them of over 0.2 eV (0.87 on average) were 58% off, and 86% had the right sign. So rev-vdW-DF2 missed our pass mark (0.2 eV and 25%, with differences under 50% off and 85% right in sign). RPBE met it. Trends between faces are barely tested. No measured case had a halogen, a precursor or a large ligand, or was on Mo or a silicide.", "In all 26 whole reactions that were checked against tabulated enthalpies (of metal halides, carbonyls and RuO₄), all four methods put the way from the gaseous precursor to the film too far uphill, by a mean 1.6 to 1.9 eV a molecule (47% to 57% of the mean size). Their spread doesn't show this error, and how it's shared among the steps is unknown.", "A random 162 steps were searched again on PET-MAD alone, about three times as hard and from another seed. In rev-vdW-DF2 its top was over 0.1 eV lower (about 14% of a typical barrier) in 24, and that much higher in 11. Only 10 of the lower ones were converged saddles that lead to the products, and those were at most 0.5 eV lower.", "As a test of the program alone, VASP made r²SCAN+rVV10 single points on the same structures for 1099 steps of smaller fragments without spin. Its barriers differed from our DFT code's by a mean 0.004 eV (0.6% of their mean size), and by at most 0.03."], "outcome": "The top is a saddle that was converged on DFT's forces, with a negative curvature along its mode. DFT relaxations from its two sides gave the structures before and after it. Those could stop at 0.05 eV/Å, so either may be a shelf and no true minimum. The saddle's mode hardly changes the reacting Ru–C distance, so it's mainly another motion, such as a turn, a slide or an approach to the slab.", "top_above_the_reactants_eV": {"rev-vdW-DF2": 0.84, "r²SCAN+rVV10": 0.87, "optB88-vdW": 0.85, "RPBE": 0.98, "range": "0.14 eV, 16% of their mean size (0.03 eV without RPBE)"}, "reaction_energy_eV": {"rev-vdW-DF2": -0.04, "r²SCAN+rVV10": 0.03, "optB88-vdW": 0.06, "RPBE": -0.27, "range": "0.33 eV, of values near zero (0.10 eV without RPBE)", "signs": "differ"}, "rates": {"about": "By transition-state theory, at kT/h over the highest in free energy of the top and the two sides, with no tunnelling, diffusion or count of equivalent paths. Where two fragments meet, a constant is per site, and is to be multiplied by both coverages. The adsorbate's atoms vibrate harmonically on a rigid slab, with imaginary modes and those under 50 cm⁻¹ raised to that, which understates the entropy of what is loosely bound.", "°C": [200, 300, 400], "forward": {"rev-vdW-DF2_zero_point_change_to_the_top_eV": -0.02, "rev-vdW-DF2_prefactor_over_the_top_at_300_°C_per_s": "3.6e+12", "log10_rate_constant_per_s": {"rev-vdW-DF2": [3.7, 5.3, 6.4], "r²SCAN+rVV10": [3.4, 5.0, 6.2], "optB88-vdW": [3.6, 5.2, 6.3], "RPBE": [2.3, 4.1, 5.4], "range": [1.4, 1.2, 1.0], "range_without_RPBE": [0.3, 0.3, 0.2]}}, "backward": {"rev-vdW-DF2_zero_point_change_to_the_top_eV": 0.03, "rev-vdW-DF2_prefactor_over_the_top_at_300_°C_per_s": "9.4e+11", "log10_rate_constant_per_s": {"rev-vdW-DF2": [2.2, 3.9, 5.1], "r²SCAN+rVV10": [2.7, 4.3, 5.5], "optB88-vdW": [3.2, 4.7, 5.8], "RPBE": [-1.7, 0.7, 2.4], "range": [4.9, 4.0, 3.4], "range_without_RPBE": [1.0, 0.8, 0.7]}}}, "in_rev-vdW-DF2": {"apart": {"RuO(dmpd)*": "Ru to 4 Ru; C to 3 Ru; C to 1 Ru (×2); C to 2 Ru; O to 1 Ru", "RuO*": "Ru to 3 Ru", "dmpd*": "C to 3 Ru (×2); C to 1 Ru (×3); H to 1 Ru"}, "along_the_path": {"before": {"eV_against_the_top_on_the_structures_mesh": -0.59, "parting_Ru1–C13_Å": 2.34, "bonded": "Ru to 3 Ru; C to 2 Ru; C to 1 Ru (×3); C to 3 Ru; H to 1 Ru; O to 2 Ru"}, "top": {"eV_against_the_top_on_the_structures_mesh": 0.0, "parting_Ru1–C13_Å": 3.67, "bonded": "Ru to 3 Ru; C to 3 Ru; C to 1 Ru (×4); O to 1 Ru"}, "after": {"eV_against_the_top_on_the_structures_mesh": -0.16, "parting_Ru1–C13_Å": 3.67, "bonded": "Ru to 3 Ru; C to 3 Ru; C to 1 Ru (×4); O to 1 Ru"}}, "at_the_top": {"bonds_to_the_slab_Å": {"Ru1–Ru(s)": [2.29, 2.45, 2.54], "C2–Ru(s)": [2.28, 2.32, 2.44], "C5–Ru(s)": [2.16], "C10–Ru(s)": [2.34], "C12–Ru(s)": [2.19], "C13–Ru(s)": [2.25], "O20–Ru(s)": [1.99]}, "own_bonds_Å": {"C2–H4": 1.14, "C2–C5": 1.47, "C5–C6": 1.51, "C5–C10": 1.44, "C10–C12": 1.46, "C12–C13": 1.43, "C12–C16": 1.51, "Ru1–O20": 1.91}, "bader_charge_e": -1.07, "bader_charges_e": {"Ru1": 0.27, "C2": -0.28, "C5": -0.07, "C6": 0.03, "C10": -0.13, "C12": -0.07, "C13": -0.17, "C16": 0.02, "O20": -0.86}, "work_function_eV": {"clean": 5.3, "with_it": 4.03}, "d_band_centre_of_the_bonded_atoms_when_clean_eV": -1.46, "largest_move_of_a_slab_atom_Å": 0.23, "wavenumbers_cm-1": "105i 67 102 117 126 133 161 180 196 200 243 282 295 304 335 370 387 412 462 480 517 564 574 645 712 737 837 861 891 954 972 985 991 995 1028 1055 1151 1228 1267 1285 1303 1351 1362 1377 1383 1404 1424 1429 1449 2522 2763 2785 2827 2902 2908 2915 2971 2982 3035 3095", "structure_Å": "Ru1 0.00 0.00 1.76; C2 0.17 -5.99 1.79; H3 -0.06 -7.02 2.15; H4 -0.72 -5.31 2.02; C5 1.47 -5.51 2.28; C6 2.20 -6.45 3.21; H7 3.29 -6.42 3.14; H8 1.91 -6.21 4.25; H9 1.90 -7.49 3.01; C10 1.75 -4.10 2.11; H11 0.86 -3.43 2.17; C12 3.03 -3.43 2.29; C13 3.05 -2.00 2.23; H14 3.96 -1.49 2.55; H15 2.13 -1.45 2.46; C16 4.26 -4.13 2.82; H17 5.14 -3.48 2.71; H18 4.14 -4.36 3.90; H19 4.50 -5.09 2.32; O20 -0.64 1.80 1.87; Ru(s) 1.65 -0.61 0.05; Ru(s) 0.24 1.90 0.09; Ru(s) -1.30 -0.73 0.02; Ru(s) 0.19 -7.67 0.02; Ru(s) -1.16 -5.28 0.02; Ru(s) 1.60 -5.34 0.13; Ru(s) 3.00 -2.89 0.17"}}, "run_times": ["a search for a fragment's poses with the learned potential PET-MAD (84 atoms): 285 s on 16 vCPUs (AMD EPYC).", "a search for a step's saddles with the learned potential PET-MAD, 2 runs (84 atoms): 1,316 to 1,709 s each on 16 vCPUs (AMD EPYC).", "rev-vdW-DF2 search for a saddle and its ends in our DFT code, with the learned potential PET-MAD choosing the steps, 4 runs (84 atoms): 347 to 1,505 s each on 16 vCPUs (AMD EPYC, Intel Xeon).", "rev-vdW-DF2 relaxation of a slab in our DFT code (64 atoms): 29 s on 16 vCPUs (AMD EPYC).", "rev-vdW-DF2 single point on a slab in our DFT code, with a search for lower electronic states, 3 runs (64 to 84 atoms): 18 to 870 s each on 16 vCPUs (AMD EPYC, Intel Xeon).", "r²SCAN+rVV10 single point on a slab in our DFT code, with a search for lower electronic states, 2 runs (64 to 84 atoms): 115 to 616 s each on 16 vCPUs (AMD EPYC, Intel Xeon).", "optB88-vdW single point on a slab in our DFT code, with a search for lower electronic states, 2 runs (64 to 84 atoms): 35 to 100 s each on 16 vCPUs (AMD EPYC).", "RPBE single point on a slab in our DFT code, with a search for lower electronic states, 2 runs (64 to 84 atoms): 31 to 72 s each on 16 vCPUs (AMD EPYC, Intel Xeon).", "searches for saddles and their ends with a learned potential, and not DFT (84 atoms): 27 s on one shared H100.", "rev-vdW-DF2 force constants of an adsorbate by finite differences in our DFT code, 4 runs (84 atoms): 490 to 942 s each on 16 vCPUs (AMD EPYC, Intel Xeon)."]}